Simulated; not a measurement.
{"formula": "Y3Co7Si2", "space_group": "R-3m", "property": "altermagnetism and spin splitting", "method": {"name": "r²SCAN", "program": "dft", "known_error": "Its classing of a given order agreed with a second analysis for all 137 antiferromagnets in our tests, so it is as sure as the calculated order and structure."}, "notes": ["The remaining notes are on the crystal's structure and ground state.", "r²SCAN puts the magnetic metals Cr, Fe and Co too low in energy beside many of their compounds, so one that has been made can seem unstable, most of all where that element is among its competing phases.", "r²SCAN can give a metal moments that are too large, or that the real one lacks, and can choose the wrong order."], "structure": {"cell": {"a": 5.136, "c": 22.945}, "sites": [["Y", "3a", 0, 0, 0], ["Y", "6c", 0, 0, 0.1411], ["Co", "3b", 0, 0, 0.5], ["Co", "18h", 0.1637, 0.8363, 0.4124], ["Si", "6c", 0, 0, 0.3306]], "relaxed_in": "r²SCAN", "starting_structure": "a calculated one from the Alexandria database"}, "values": {"is_altermagnet": false, "largest_spin_moment_within_a_sphere_μB": 1.85}, "ground_state": {"method": "r²SCAN", "program": "dft", "energy_above_hull_meV_per_atom": 88, "magnetic_order": "antiferromagnetic"}, "notes_on_the_results": {"notes": ["In the calculated order, spins are parallel out to 2.61 Å, and opposed in all of the Co2–Co2 pairs at 3.63 Å and in none at 4.28 Å. An element's sites are numbered as they come in the structure. The real crystal's pattern can be another.", "It isn't an altermagnet, since a translation takes one spin's atoms to the other's, which makes the two spins' bands the same at every k-point. None of the orders that were searched is one."]}}